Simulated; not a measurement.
{"formula": "ScNi5", "space_group": "Cmmm", "property": "plasma frequency and Fermi velocity", "method": {"name": "r²SCAN", "program": "The DFT code and BoltzTraP2 26.3.1", "known_error": "In our tests on 28 metals, its plasma frequencies missed the measured ones by 13% in the median and were mostly too high, most of all in the magnets Fe and FeSn, at 1.7 and 2.6 times the measured."}, "notes": ["BoltzTraP2 interpolated the bands from 469 irreducible k-points. The sums over the Fermi surface are at 300 K, without spin–orbit coupling. The plasma frequency is Drude's, unscreened. All electrons are taken to have one mean free path λ, which isn't calculated. Correlations that make electrons heavier are left out.", "These are the figures of the magnetic order that is given, and can change much with that order.", "The remaining notes are on the crystal's structure and ground state.", "r²SCAN can give a metal moments that are too large, or that the real one lacks, and can choose the wrong order."], "caution": "The crystal's structure or ground state is in some doubt; see the notes after the results.", "structure": {"cell": {"a": 3.612, "b": 10.843, "c": 3.617}, "sites": [["Sc", "2a", 0, 0, 0], ["Ni", "2c", 0.5, 0, 0.5], ["Ni", "4i", 0, 0.3281, 0], ["Ni", "4j", 0, 0.176, 0.5]], "relaxed_in": "r²SCAN", "starting_structure": "a calculated one from the Alexandria database"}, "values": {"plasma_frequency_eV": 3.83, "rms_fermi_velocity_1e5_m_per_s": 3.08, "resistivity_times_mean_free_path_1e-16_ohm_m2": 12.6, "lowest_plasma_frequency_eV": 3.14, "highest_plasma_frequency_eV": 4.18, "resistivity_times_mean_free_path_along_best_axis_1e-16_ohm_m2": 10.0, "resistivity_times_mean_free_path_along_worst_axis_1e-16_ohm_m2": 18.7, "spin_polarisation_of_current_percent": 33}, "ground_state": {"method": "r²SCAN", "program": "dft", "energy_above_hull_meV_per_atom": 71, "magnetic_order": "ferromagnetic"}, "notes_on_the_results": {"notes": ["The plasma frequency is 4.18 eV along c, 4.07 along a and 3.14 along b, with a root mean square of 3.83.", "The resistivity times λ is 10.0 × 10⁻¹⁶ Ω m² along c, 11.7 along a and 18.7 along b, with a harmonic mean of 12.6.", "The mean plasma frequency is 3.13 eV for the majority spin and 2.21 eV for the minority spin, which add in squares. In these sums the two spins have 0.17 and 0.53 states per eV and atom, with root-mean-square velocities of 5.15 and 2.04 × 10⁵ m/s. With one relaxation time, the current's spin polarisation is 33%, in favour of the majority spin.", "The remaining notes are on the crystal's structure and ground state.", "Another structure of this formula, a measured one (COD 1523295) in space group P6/mmm, lies 58 meV per atom below the crystal."]}, "run_times": {"this_property": ["r²SCAN single point with band energies, 3 runs (6 atoms, 1,200 k-points, spin-polarised): from 20 s (bands at 170 k-points) to 22 s (bands at 469 k-points) on 16 vCPUs (Intel Xeon), summing to 63 s.", "BoltzTraP2, band interpolation and Boltzmann transport, 2 runs (6 atoms, 12 bands): 13 s (170 irreducible k-points) and 13 s (469 irreducible k-points) on 4 vCPUs (Intel Xeon).", "Together these used 19 vCPU-minutes."]}}